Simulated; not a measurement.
{"material": "amorphous Hf₅₄Ta₄₆ oxide", "nominal_atomic_percent": {"Hf": 16.72, "O": 69.04, "Ta": 14.24}, "how_its_cells_were_made": "The learned potential PET-MAD-S 1.6 cooled 6 melts of about 98 atoms (starting temperature 4500 K) at 98 to 99 K/ps, with its pressure corrected to DFT's, to 45% of their starting temperature, and then to 300 K in a few ps. VASP, in r²SCAN+rVV10 without spin, then relaxed each glass's atoms and volume at 0 K. Springs kept the hot anions from pairing. So fast a quench leaves more disorder than a real glass has, and the composition may really crystallise or unmix.", "cell": "Number 3 of 6. One cell's values scatter about the glass's.", "atoms_in_the_cell": {"Hf": 17, "O": 69, "Ta": 14}, "structure": {"method": "A learned potential's quench, last relaxed in r²SCAN+rVV10 by our DFT code.", "cubic_cell_side_angstrom": 10.755, "positions_angstrom": {"Hf": [[10.57, 1.65, 10.72], [7.06, 10.27, 1.44], [3.94, 4.57, 1.97], [8.73, 4.98, 9.27], [3.07, 1.01, 0.84], [3.7, 1.05, 7.14], [3.36, 2.36, 4.22], [6.17, 6.67, 0.96], [8.79, 0.84, 7.56], [0.67, 0.27, 5.64], [3.17, 3.39, 9.38], [8.96, 2.6, 4.81], [4.8, 9.15, 9.2], [3.48, 4.96, 5.84], [10.11, 10.57, 2.63], [0.73, 5.27, 4.08], [4.2, 8.79, 2.03]], "O": [[4.86, 2.59, 8.41], [2.17, 8.48, 2.43], [2.09, 2.84, 7.73], [2.52, 6.32, 4.48], [4.17, 4.26, 3.91], [0.17, 7.16, 4.35], [4.73, 0.89, 4.1], [6.76, 1.89, 0.75], [0.98, 0.28, 1.34], [10.11, 4.26, 5.22], [6.19, 8.59, 2.53], [7.97, 6.63, 2.8], [7.21, 1.78, 8.65], [6.8, 2.71, 4.91], [8.32, 6.76, 8.35], [10.4, 8.53, 1.51], [1.93, 1.86, 10.21], [6.41, 10.38, 10.16], [7.9, 5.47, 0.5], [4.38, 2.47, 0.06], [10.35, 1.33, 3.89], [8.05, 9.74, 8.05], [5.66, 4.82, 6.4], [7.8, 8.11, 0.58], [8.63, 7.92, 5.63], [10.42, 5.71, 2.23], [4.21, 0.38, 9.2], [10.09, 1.3, 8.95], [1.84, 0.15, 7.62], [10.3, 4.31, 8.28], [4.37, 9.82, 6.97], [6.09, 7.09, 4.89], [10.52, 1.95, 6.35], [5.94, 4.47, 1.57], [6.89, 4.48, 8.43], [4.09, 6.81, 6.53], [5.77, 7.86, 7.93], [5.07, 8.26, 0.21], [3.02, 9.7, 0.44], [2.51, 0.93, 5.39], [0.36, 3.58, 0.41], [3.78, 4.99, 8.19], [1.85, 8.83, 6.09], [1.92, 4.95, 2.42], [1.67, 7.06, 0.17], [3.86, 8.7, 4.26], [3.02, 2.42, 2.25], [5.52, 5.99, 9.96], [1.55, 5.34, 6.63], [10.11, 6.14, 10.53], [4.41, 6.56, 2.0], [1.84, 3.62, 4.94], [9.09, 0.47, 0.98], [6.44, 9.53, 5.1], [0.62, 9.76, 4.04], [8.37, 0.69, 5.52], [2.94, 8.44, 8.81], [8.78, 3.25, 10.54], [2.81, 4.69, 0.11], [8.53, 9.34, 3.03], [8.27, 2.92, 6.81], [4.92, 10.69, 1.6], [4.18, 2.87, 6.07], [0.03, 7.71, 7.89], [7.27, 0.73, 3.03], [0.56, 9.57, 9.75], [10.27, 9.99, 6.97], [5.84, 1.11, 6.64], [8.57, 3.31, 2.82]], "Ta": [[7.62, 3.53, 1.28], [0.99, 5.25, 0.75], [1.77, 8.12, 4.34], [5.84, 1.43, 9.85], [6.46, 0.72, 4.73], [6.34, 3.05, 6.91], [9.02, 8.27, 7.44], [0.62, 3.74, 6.86], [1.32, 8.83, 0.53], [5.45, 5.91, 8.09], [7.51, 8.01, 4.08], [4.89, 8.39, 5.81], [1.39, 9.09, 8.02], [9.2, 7.01, 1.28]]}}, "density": {"method": "The volume that VASP's r²SCAN+rVV10 gave after the learned potential's quench.", "known_error": "It was 4% from the measured density (root mean square) in 45 oxide glasses and dense films.", "g_per_cm3": 8.91}, "thermal_conductivity": {"method": "Calculated by the harmonic theory of Allen and Feldman, in r²SCAN+rVV10 without spin, by our plane-wave PAW DFT code. That relaxed the cell's atoms again at its volume, to 0.003 eV/Å, and found its force constants by perturbation theory, at 500 eV and Γ. They were interpolated to 4×4×4 wavevectors, with the long-ranged forces of the Born charges. A mode's diffusivity sums its couplings to the others by the heat flux, and we gave that sum's delta function a Gaussian's standard deviation of 1.1 meV, which is four spacings of the lower half of the modes. The modes have Bose–Einstein statistics, and the structure is frozen at every temperature. Anharmonicity, the long free paths of sound waves, any electrons' heat and a film's interfaces are left out.", "known_error": "It usually reads low, and it failed its check on films. For about 55 bulk oxide glasses at room temperature, it gave a median 0.8 of the measured value, and 0.65 to 1.1 for eight in ten. About a quarter of those were measured as diffusivities, which we multiplied by our own heat capacities. For 19 oxide and nitride films the median was 0.8 too, but that range was 0.5 to 1.6, and it predicted the changes between one laboratory's films no better than assuming none. In–Zn and In–Ga–Zn oxides read 0.45 to 0.75, and no oxide of Hf or Zr could be checked. Other temperatures are nearly unchecked, and the cold values can be much lower still, as Si₃N₄'s was at 100 K.", "at_300_k_w_per_m_k": 0.791, "along_x_y_and_z_at_300_k_w_per_m_k": [0.803, 0.747, 0.822], "by_temperature_w_per_m_k": {"100 K": 0.388, "150 K": 0.532, "200 K": 0.644, "250 K": 0.728, "300 K": 0.791, "400 K": 0.872, "500 K": 0.918, "600 K": 0.946}}, "dielectric_response": {"method": "Perturbation theory in r²SCAN+rVV10 by our DFT code, on a shifted 2×2×2 mesh, with the ions' part from the harmonic modes at Γ. One soft mode can dominate that part in a cell.", "known_error": "These weren't themselves checked against measurements. In 356 oxide cells both constants were a median 2% above those of a method in VASP, whose static constant erred by about 25% against measured oxides. That one was 1.6 to 1.8 times too high for five of nine films with much La or Zr, and only 0.4 to 0.6 of the four highest measured constants, those of Nb₂O₅, SrTa₂O₆, LaLuO₃ and a bismuth borate.", "electronic_dielectric_constant": 4.49, "static_dielectric_constant": 20.9, "mean_born_charges_e": {"Hf": 5.22, "O": -2.49, "Ta": 5.92}}, "run_times": ["r²SCAN+rVV10 relaxation, perturbation theory with a field and Allen–Feldman sums in our DFT code (100 atoms): 851 s on 16 vCPUs (AMD EPYC)."]}